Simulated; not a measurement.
{"formula": "C14H10Cl4", "space_group": "P2_1", "property": "electric field gradients and quadrupole couplings", "method": {"name": "r²SCAN+rVV10", "program": "dft", "known_error": "In our tests on 74 crystals, 83 quadrupole couplings of various elements lay typically 10% from the measured ones, and within 25% four times in five, though small ones can be far off."}, "notes": ["The gradients are for atoms at rest. Vzz is the tensor's principal value of largest size. A coupling is the size of eQVzz/h, for the isotope's tabulated quadrupole moment Q (Stone, IAEA, INDC(NDS)-0833, 2021). A site's number counts its element's sites in the structure's order.", "Our tests had no ²H. Where water or a CH₃, NH₃ or NH₄ group turns, a measured coupling is an average, and can be far smaller.", "The remaining notes are on the crystal's structure and ground state.", "In a crystal of molecules, the gap in r²SCAN+rVV10 was typically 35 to 45% narrower than by G₀W₀ in our tests."], "caution": "Some of these results are doubtful; see the notes after them.", "structure": {"cell": {"a": 6.086, "b": 11.929, "c": 9.336, "beta": 105.54}, "sites": [["C", "2a", 0.0103, 0, 0.0569], ["C", "2a", -0.0037, 0.6679, 0.2472], ["C", "2a", 0.0456, 0.0882, 0.2979], ["C", "2a", 0.0786, 0.9935, 0.9122], ["C", "2a", 0.08, 0.8737, 0.8554], ["C", "2a", 0.0781, 0.5685, 0.2023], ["C", "2a", 0.1166, 0.0748, 0.1692], ["C", "2a", 0.138, 0.5264, 0.6837], ["C", "2a", 0.1425, 0.743, 0.3401], ["C", "2a", 0.1732, 0.4385, 0.9207], ["C", "2a", 0.2478, 0.4516, 0.7939], ["C", "2a", 0.3095, 0.5435, 0.2568], ["C", "2a", 0.3729, 0.7176, 0.3882], ["C", "2a", 0.458, 0.6171, 0.35], ["H", "2a", 0.086, 0.333, 0.1734], ["H", "2a", 0.0788, 0.8217, 0.3703], ["H", "2a", 0.1307, 0.149, 0.3801], ["H", "2a", 0.1828, 0.1893, 0.7946], ["H", "2a", 0.196, 0.5379, 0.5845], ["H", "2a", 0.2528, 0.0247, 0.9318], ["H", "2a", 0.2606, 0.3786, 1.004], ["H", "2a", 0.3796, 0.4667, 0.2252], ["H", "2a", 0.3925, 0.4036, 0.7814], ["H", "2a", 0.3626, 0.097, 0.6101], ["Cl", "2a", 0.1746, 0.8727, 0.6898], ["Cl", "2a", 0.2631, 0.7866, 0.9924], ["Cl", "2a", 0.341, 0.1587, 0.1491], ["Cl", "2a", 0.4395, 0.3159, 0.5074]], "relaxed_in": "r²SCAN+rVV10", "starting_structure": "a measured one from the Crystallography Open Database"}, "values": {"sites": {"C1": {"Vzz_1e21_V_per_m2": 1.91, "asymmetry": 0.63}, "C2": {"Vzz_1e21_V_per_m2": 2.78, "asymmetry": 0.1}, "C3": {"Vzz_1e21_V_per_m2": 2.58, "asymmetry": 0.33}, "C4": {"Vzz_1e21_V_per_m2": -1.2, "asymmetry": 0.8}, "C5": {"Vzz_1e21_V_per_m2": -4.46, "asymmetry": 0.69}, "C6": {"Vzz_1e21_V_per_m2": 2.32, "asymmetry": 0.68}, "C7": {"Vzz_1e21_V_per_m2": -3.39, "asymmetry": 0.84}, "C8": {"Vzz_1e21_V_per_m2": 3.03, "asymmetry": 0.11}, "C9": {"Vzz_1e21_V_per_m2": 2.69, "asymmetry": 0.23}, "C10": {"Vzz_1e21_V_per_m2": 2.63, "asymmetry": 0.25}, "C11": {"Vzz_1e21_V_per_m2": 2.97, "asymmetry": 0.04}, "C12": {"Vzz_1e21_V_per_m2": 2.78, "asymmetry": 0.06}, "C13": {"Vzz_1e21_V_per_m2": -3.6, "asymmetry": 0.71}, "C14": {"Vzz_1e21_V_per_m2": 2.57, "asymmetry": 0.23}, "H1": {"Vzz_1e21_V_per_m2": 2.64, "asymmetry": 0.01, "isotope": "2H", "quadrupole_coupling_size_MHz": 0.182, "highest_NQR_line_MHz": 0.137}, "H2": {"Vzz_1e21_V_per_m2": 2.86, "asymmetry": 0.07, "isotope": "2H", "quadrupole_coupling_size_MHz": 0.198, "highest_NQR_line_MHz": 0.152}, "H3": {"Vzz_1e21_V_per_m2": 2.87, "asymmetry": 0.06, "isotope": "2H", "quadrupole_coupling_size_MHz": 0.198, "highest_NQR_line_MHz": 0.152}, "H4": {"Vzz_1e21_V_per_m2": 2.86, "asymmetry": 0.07, "isotope": "2H", "quadrupole_coupling_size_MHz": 0.198, "highest_NQR_line_MHz": 0.152}, "H5": {"Vzz_1e21_V_per_m2": 2.86, "asymmetry": 0.06, "isotope": "2H", "quadrupole_coupling_size_MHz": 0.198, "highest_NQR_line_MHz": 0.151}, "H6": {"Vzz_1e21_V_per_m2": 2.62, "asymmetry": 0.01, "isotope": "2H", "quadrupole_coupling_size_MHz": 0.181, "highest_NQR_line_MHz": 0.137}, "H7": {"Vzz_1e21_V_per_m2": 2.86, "asymmetry": 0.08, "isotope": "2H", "quadrupole_coupling_size_MHz": 0.197, "highest_NQR_line_MHz": 0.152}, "H8": {"Vzz_1e21_V_per_m2": 2.85, "asymmetry": 0.07, "isotope": "2H", "quadrupole_coupling_size_MHz": 0.197, "highest_NQR_line_MHz": 0.151}, "H9": {"Vzz_1e21_V_per_m2": 2.88, "asymmetry": 0.06, "isotope": "2H", "quadrupole_coupling_size_MHz": 0.199, "highest_NQR_line_MHz": 0.152}, "H10": {"Vzz_1e21_V_per_m2": 2.88, "asymmetry": 0.07, "isotope": "2H", "quadrupole_coupling_size_MHz": 0.199, "highest_NQR_line_MHz": 0.152}, "Cl1": {"Vzz_1e21_V_per_m2": 36.5, "asymmetry": 0.03, "Vzz_axis": "towards a neighbouring C", "isotope": "35Cl", "quadrupole_coupling_size_MHz": 72.2, "highest_NQR_line_MHz": 36.1}, "Cl2": {"Vzz_1e21_V_per_m2": 36.9, "asymmetry": 0.03, "Vzz_axis": "towards a neighbouring C", "isotope": "35Cl", "quadrupole_coupling_size_MHz": 72.8, "highest_NQR_line_MHz": 36.4}, "Cl3": {"Vzz_1e21_V_per_m2": 34.5, "asymmetry": 0.13, "Vzz_axis": "towards a neighbouring C", "isotope": "35Cl", "quadrupole_coupling_size_MHz": 68.1, "highest_NQR_line_MHz": 34.2}, "Cl4": {"Vzz_1e21_V_per_m2": 34.8, "asymmetry": 0.09, "Vzz_axis": "towards a neighbouring C", "isotope": "35Cl", "quadrupole_coupling_size_MHz": 68.7, "highest_NQR_line_MHz": 34.4}}}, "ground_state": {"method": "r²SCAN+rVV10", "program": "dft", "energy_above_hull_meV_per_atom": 177, "magnetic_order": "none"}, "notes_on_the_results": {"notes": ["By Löwdin's projections, Cl1's p orbital along the axis of Vzz holds 1.26 electrons, and the two across it 1.95 each on average; Cl2's p orbital along the axis of Vzz holds 1.27 electrons, and the two across it 1.95 each on average; Cl4's p orbital along the axis of Vzz holds 1.28 electrons, and the two across it 1.94 each on average. These counts move charge from anions to cations, so they compare only between sites with like neighbours, and to about 0.03 electron. In our tests such counts followed large changes of a gradient, but not always those of about 10%.", "Where the asymmetry is near 1, Vzz's sign and axis say little."]}, "run_times": {"this_property": ["r²SCAN+rVV10 single point with electric field gradients (56 atoms, 60 k-points): 27 s on 16 vCPUs (AMD EPYC).", "r²SCAN+rVV10 single point (56 atoms, 60 k-points): 43 s on 16 vCPUs (AMD EPYC).", "Together these used 19 vCPU-minutes."]}}